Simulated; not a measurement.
{"series": "Ions by the loss of H from RuH(CO)ₙ, in the gas", "what_changes": "the number of CO ligands, n", "about": "These values are gathered from the members' own records, and the series may have further members that aren't given here. A pair of members is compared in the methods that have both. The methods disagree on it if two put it in opposite orders, each by more than any stated margin, and it's otherwise too close to tell if one is within that margin. Signs are counted likewise. A percentage is null where the mean size is within the margin. Agreement between methods doesn't show that they're right.", "quantities": [{"quantity": "the threshold at 0 K of dissociative attachment, with the electron on what is lost, in eV", "methods_and_checks": ["A threshold is the least energy that an electron has to bring for the parts at rest, with no barrier or resonance calculated, and a negative one means that the step gives out energy. Single points in PySCF, in a triple-zeta basis with diffuse functions (quadruple zeta for CCSD(T)), on ωB97X-D3(BJ) structures, with a shared spin–orbit shift and, unless the value is vertical, zero-point energy. A member may never have been made. Each ion has the lowest form that any start reached. Other isomers weren't searched for, and may lie lower. Thresholds of attachment aren't checked against measurements."], "members": [{"member": "e⁻ + RuH → Ru + H⁻", "note": "One determinant may give only part of the spin–orbit lowering of the free Ru, so thresholds that produce it may be too high.", "ωB97M-V": 1.97, "PBE0-D3(BJ)": 1.98, "r²SCAN-D4": 2.03, "B2GP-PLYP-D3(BJ)": 2.02, "CCSD(T)": 1.91}, {"member": "e⁻ + RuH(CO) → Ru(CO) + H⁻", "ωB97M-V": 2.03, "PBE0-D3(BJ)": 2.13, "r²SCAN-D4": 2.16, "B2GP-PLYP-D3(BJ)": 2.22, "CCSD(T)": 2.15}, {"member": "e⁻ + RuH(CO)2 → Ru(CO)2 + H⁻", "ωB97M-V": 2.05, "PBE0-D3(BJ)": 2.06, "r²SCAN-D4": 1.99, "B2GP-PLYP-D3(BJ)": 1.85, "CCSD(T)": 1.82}, {"member": "e⁻ + RuH(CO)3 → Ru(CO)3 + H⁻", "ωB97M-V": 2.02, "PBE0-D3(BJ)": 2.0, "r²SCAN-D4": 1.9, "B2GP-PLYP-D3(BJ)": 1.81, "CCSD(T)": 1.82}, {"member": "e⁻ + RuH(CO)4 → Ru(CO)4 + H⁻", "ωB97M-V": 1.66, "PBE0-D3(BJ)": 1.71, "r²SCAN-D4": 1.68, "B2GP-PLYP-D3(BJ)": 1.61}], "agreement": {"margin": 0.05, "all methods": {"on_each_member's_sign": {"agree": 5, "disagree": 0}, "on_each_pair's_order": {"agree": 5, "disagree": 1, "too_close_to_tell": 4}}, "PBE0-D3(BJ) against ωB97M-V": {"on_each_member's_sign": {"agree": 5, "disagree": 0}, "on_each_pair's_order": {"agree": 6, "disagree": 0, "too_close_to_tell": 4}, "mean_difference": 0.03, "mean_absolute_difference_as_percent_of_the_mean_size": 2.0, "mean_absolute_difference_in_changes_between_members_as_percent_of_their_mean_size": 33.3}, "r²SCAN-D4 against ωB97M-V": {"on_each_member's_sign": {"agree": 5, "disagree": 0}, "on_each_pair's_order": {"agree": 5, "disagree": 0, "too_close_to_tell": 5}, "mean_difference": 0.006, "mean_absolute_difference_as_percent_of_the_mean_size": 4.0, "mean_absolute_difference_in_changes_between_members_as_percent_of_their_mean_size": 73.8}, "B2GP-PLYP-D3(BJ) against ωB97M-V": {"on_each_member's_sign": {"agree": 5, "disagree": 0}, "on_each_pair's_order": {"agree": 5, "disagree": 1, "too_close_to_tell": 4}, "mean_difference": -0.044, "mean_absolute_difference_as_percent_of_the_mean_size": 7.2, "mean_absolute_difference_in_changes_between_members_as_percent_of_their_mean_size": 125.0}, "CCSD(T) against ωB97M-V": {"on_each_member's_sign": {"agree": 4, "disagree": 0}, "on_each_pair's_order": {"agree": 1, "disagree": 1, "too_close_to_tell": 4}, "mean_difference": -0.0925, "mean_absolute_difference_as_percent_of_the_mean_size": 7.6, "mean_absolute_difference_in_changes_between_members_as_percent_of_their_mean_size": null}}}, {"quantity": "the threshold at 0 K of dissociative ionisation, in eV", "methods_and_checks": ["A threshold is the least energy that an electron has to bring for the parts at rest, with no barrier or resonance calculated, and a negative one means that the step gives out energy. Single points in PySCF, in a triple-zeta basis with diffuse functions (quadruple zeta for CCSD(T)), on ωB97X-D3(BJ) structures, with a shared spin–orbit shift and, unless the value is vertical, zero-point energy. A member may never have been made. Each ion has the lowest form that any start reached. Other isomers weren't searched for, and may lie lower. The check that follows covers only the members that are marked as within it. On 16 measured thresholds of dissociative ionisation (of halomethanes, three hydrides and three carbonyls), ωB97M-V is off by a mean of 0.25 eV (2.1%), which passes the limit of 3% that was set beforehand, as do its trends."], "members": [{"member": "e⁻ + RuH → Ru⁺ + H + 2 e⁻", "note": "The spin–orbit shift, which is only rough for a transition metal's ions, is 0.16 eV for this value. One determinant may give only part of the spin–orbit lowering of the free Ru⁺, so thresholds that produce it may be too high.", "ωB97M-V": 9.62, "PBE0-D3(BJ)": 9.87, "r²SCAN-D4": 10.22, "B2GP-PLYP-D3(BJ)": 9.68, "CCSD(T)": 9.84}, {"member": "e⁻ + RuH(CO) → Ru(CO)⁺ + H + 2 e⁻", "ωB97M-V": 10.19, "PBE0-D3(BJ)": 10.3, "r²SCAN-D4": 10.63, "B2GP-PLYP-D3(BJ)": 10.41, "CCSD(T)": 10.41}, {"member": "e⁻ + RuH(CO)2 → Ru(CO)2⁺ + H + 2 e⁻", "ωB97M-V": 10.02, "PBE0-D3(BJ)": 10.09, "r²SCAN-D4": 10.26, "B2GP-PLYP-D3(BJ)": 10.17, "CCSD(T)": 10.18}, {"member": "e⁻ + RuH(CO)3 → Ru(CO)3⁺ + H + 2 e⁻", "ωB97M-V": 9.94, "PBE0-D3(BJ)": 10.05, "r²SCAN-D4": 10.27, "B2GP-PLYP-D3(BJ)": 10.11, "CCSD(T)": 10.07}, {"member": "e⁻ + RuH(CO)4 → Ru(CO)4⁺ + H + 2 e⁻", "ωB97M-V": 9.57, "PBE0-D3(BJ)": 9.76, "r²SCAN-D4": 10.07, "B2GP-PLYP-D3(BJ)": 9.91}], "agreement": {"margin": 0.05, "all methods": {"on_each_member's_sign": {"agree": 5, "disagree": 0}, "on_each_pair's_order": {"agree": 6, "disagree": 1, "too_close_to_tell": 3}}, "PBE0-D3(BJ) against ωB97M-V": {"on_each_member's_sign": {"agree": 5, "disagree": 0}, "on_each_pair's_order": {"agree": 8, "disagree": 0, "too_close_to_tell": 2}, "mean_difference": 0.146, "mean_absolute_difference_as_percent_of_the_mean_size": 1.5, "mean_absolute_difference_in_changes_between_members_as_percent_of_their_mean_size": 26.8}, "r²SCAN-D4 against ωB97M-V": {"on_each_member's_sign": {"agree": 5, "disagree": 0}, "on_each_pair's_order": {"agree": 6, "disagree": 0, "too_close_to_tell": 4}, "mean_difference": 0.422, "mean_absolute_difference_as_percent_of_the_mean_size": 4.3, "mean_absolute_difference_in_changes_between_members_as_percent_of_their_mean_size": 54.3}, "B2GP-PLYP-D3(BJ) against ωB97M-V": {"on_each_member's_sign": {"agree": 5, "disagree": 0}, "on_each_pair's_order": {"agree": 9, "disagree": 0, "too_close_to_tell": 1}, "mean_difference": 0.188, "mean_absolute_difference_as_percent_of_the_mean_size": 1.9, "mean_absolute_difference_in_changes_between_members_as_percent_of_their_mean_size": 38.4}, "CCSD(T) against ωB97M-V": {"on_each_member's_sign": {"agree": 4, "disagree": 0}, "on_each_pair's_order": {"agree": 6, "disagree": 0}, "mean_difference": 0.183, "mean_absolute_difference_as_percent_of_the_mean_size": 1.8, "mean_absolute_difference_in_changes_between_members_as_percent_of_their_mean_size": 18.4}}}, {"quantity": "the threshold at 0 K of dissociative attachment, with the electron on what remains, in eV", "methods_and_checks": ["A threshold is the least energy that an electron has to bring for the parts at rest, with no barrier or resonance calculated, and a negative one means that the step gives out energy. Single points in PySCF, in a triple-zeta basis with diffuse functions (quadruple zeta for CCSD(T)), on ωB97X-D3(BJ) structures, with a shared spin–orbit shift and, unless the value is vertical, zero-point energy. A member may never have been made. Each ion has the lowest form that any start reached. Other isomers weren't searched for, and may lie lower. Thresholds of attachment aren't checked against measurements."], "members": [{"member": "e⁻ + RuH → Ru⁻ + H", "note": "One determinant may give only part of the spin–orbit lowering of the free Ru⁻, so thresholds that produce it may be too high.", "ωB97M-V": 1.79, "PBE0-D3(BJ)": 1.78, "r²SCAN-D4": 1.86, "B2GP-PLYP-D3(BJ)": 1.67, "CCSD(T)": 1.6}, {"member": "e⁻ + RuH(CO) → Ru(CO)⁻ + H", "note": "In the reference determinant of CCSD(T), Ru(CO)⁻ is a mixture of spins (⟨S²⟩ is 1.14, against 0.75 for a pure doublet), which makes CCSD(T) and B2GP-PLYP-D3(BJ) less sure.", "ωB97M-V": 1.88, "PBE0-D3(BJ)": 1.68, "r²SCAN-D4": 1.64, "B2GP-PLYP-D3(BJ)": 1.66, "CCSD(T)": 1.54}, {"member": "e⁻ + RuH(CO)2 → Ru(CO)2⁻ + H", "note": "ωB97M-V is 0.41 eV from CCSD(T) for this value, so the main value is unsure.", "ωB97M-V": 1.63, "PBE0-D3(BJ)": 1.27, "r²SCAN-D4": 1.16, "B2GP-PLYP-D3(BJ)": 0.98, "CCSD(T)": 1.22}, {"member": "e⁻ + RuH(CO)3 → Ru(CO)3⁻ + H", "note": "ωB97M-V is 0.45 eV from CCSD(T) for this value, so the main value is unsure.", "ωB97M-V": 1.2, "PBE0-D3(BJ)": 0.77, "r²SCAN-D4": 0.58, "B2GP-PLYP-D3(BJ)": 0.33, "CCSD(T)": 0.75}, {"member": "e⁻ + RuH(CO)4 → Ru(CO)4⁻ + H", "note": "ωB97M-V lies 0.37 eV outside the other functionals' range for this value, so the main value is unsure. In smaller compounds of transition metals where it did so, CCSD(T) usually lay towards the others.", "ωB97M-V": 0.73, "PBE0-D3(BJ)": 0.36, "r²SCAN-D4": 0.24, "B2GP-PLYP-D3(BJ)": 0.16}], "agreement": {"margin": 0.05, "all methods": {"on_each_member's_sign": {"agree": 5, "disagree": 0}, "on_each_pair's_order": {"agree": 9, "disagree": 1}}, "PBE0-D3(BJ) against ωB97M-V": {"on_each_member's_sign": {"agree": 5, "disagree": 0}, "on_each_pair's_order": {"agree": 9, "disagree": 1}, "mean_difference": -0.274, "mean_absolute_difference_as_percent_of_the_mean_size": 18.9, "mean_absolute_difference_in_changes_between_members_as_percent_of_their_mean_size": 34.9}, "r²SCAN-D4 against ωB97M-V": {"on_each_member's_sign": {"agree": 5, "disagree": 0}, "on_each_pair's_order": {"agree": 9, "disagree": 1}, "mean_difference": -0.35, "mean_absolute_difference_as_percent_of_the_mean_size": 26.1, "mean_absolute_difference_in_changes_between_members_as_percent_of_their_mean_size": 56.4}, "B2GP-PLYP-D3(BJ) against ωB97M-V": {"on_each_member's_sign": {"agree": 5, "disagree": 0}, "on_each_pair's_order": {"agree": 9, "disagree": 0, "too_close_to_tell": 1}, "mean_difference": -0.486, "mean_absolute_difference_as_percent_of_the_mean_size": 33.6, "mean_absolute_difference_in_changes_between_members_as_percent_of_their_mean_size": 66.8}, "CCSD(T) against ωB97M-V": {"on_each_member's_sign": {"agree": 4, "disagree": 0}, "on_each_pair's_order": {"agree": 5, "disagree": 1}, "mean_difference": -0.347, "mean_absolute_difference_as_percent_of_the_mean_size": 21.4, "mean_absolute_difference_in_changes_between_members_as_percent_of_their_mean_size": 38.6}}}]}